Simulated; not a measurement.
{"formula": "TaAs", "space_group": "I4_1md", "property": "Seebeck coefficient against doping and temperature", "of": {"carriers": "holes"}, "method": {"name": "Boltzmann equation at a constant relaxation time, on r²SCAN's bands with spin–orbit coupling", "program": "Our DFT code and BoltzTraP2 26.3.1", "known_error": "In our tests on six undoped semimetals at 300 K, it had the wrong sign in four, and missed the measured coefficients by 9 to 177 μV/K. In our tests on 18 doped crystals with gaps under 1 eV in r²SCAN, it missed 76 measured coefficients by 24 μV/K in the median, and nine in ten by under 100."}, "notes": ["BoltzTraP2 interpolated the bands from 713 k-points that symmetry leaves distinct, and misses further points near the edges by about 3 meV.", "Each mass is that of one parabolic band with as many holes and the same conductivity or Seebeck coefficient. Those are of the holes alone, and count the undoped crystal's own among them.", "The values without an axis are for grains of all orientations side by side.", "While one sign of carrier conducts, the coefficient depends on how the relaxation time changes with energy, and not on its length. The second set of values has scattering in proportion to the density of states, which in doped crystals missed measurements by more, nearly always falling short, and sometimes had the wrong sign. Among undoped semimetals it had the measured sign in CoSi, NbP, NbAs and TaAs, but on r²SCAN's bands not in Fe₂VAl.", "Doping only moves the Fermi level in the static crystal's bands, which is crude at 10²¹ per cm³. Phonon drag and polarons are left out, and whether the crystal can be so doped or so heated isn't calculated."], "caution": "Some of these results are doubtful; see the notes after them.", "values": {"net_doping_per_cm3": [1e+18, 1e+19, 1e+20, 1e+21], "seebeck_coefficient_microvolt_per_K": {"300 K": [6, 20, 68, 31], "600 K": [-16, -12, 30, 55], "900 K": [-21, -19, 4, 70]}, "seebeck_coefficient_with_scattering_by_density_of_states_microvolt_per_K": {"300 K": [63, 64, 45, -11], "600 K": [53, 53, 48, -9], "900 K": [41, 41, 39, 0]}, "seebeck_coefficient_by_axis_microvolt_per_K": {"a": {"300 K": [13, 26, 69, 29], "600 K": [-9, -4, 35, 54], "900 K": [-14, -12, 10, 69]}, "c": {"300 K": [-31, -16, 60, 37], "600 K": [-56, -51, 2, 63], "900 K": [-56, -54, -26, 76]}}, "conductivity_over_relaxation_time_1e18_per_ohm_m_s": {"300 K": [12, 13, 20, 74], "600 K": [25, 25, 27, 71], "900 K": [39, 39, 39, 68]}, "conductivity_over_relaxation_time_by_axis_1e18_per_ohm_m_s": {"a": {"300 K": [16, 16, 26, 93], "600 K": [32, 32, 35, 90], "900 K": [48, 48, 49, 86]}, "c": {"300 K": [5.7, 5.7, 8.1, 35], "600 K": [12, 12, 12, 33], "900 K": [19, 19, 19, 32]}}, "undoped_seebeck_coefficient_microvolt_per_K": {"300 K": 5, "600 K": -17, "900 K": -22}, "undoped_seebeck_coefficient_with_scattering_by_density_of_states_microvolt_per_K": {"300 K": 63, "600 K": 53, "900 K": 41}, "undoped_seebeck_coefficient_by_axis_microvolt_per_K": {"a": {"300 K": 12, "600 K": -9, "900 K": -15}, "c": {"300 K": -33, "600 K": -57, "900 K": -57}}, "undoped_conductivity_over_relaxation_time_1e18_per_ohm_m_s": {"300 K": 12, "600 K": 25, "900 K": 39}, "undoped_conductivity_over_relaxation_time_by_axis_1e18_per_ohm_m_s": {"a": {"300 K": 16, "600 K": 32, "900 K": 48}, "c": {"300 K": 5.7, "600 K": 12, "900 K": 19}}, "undoped_carriers_of_each_sign_per_cm3": {"300 K": 3.5e+19, "600 K": 1.1e+20, "900 K": 2.2e+20}, "fermi_level_below_the_valence_band_top_eV": {"300 K": [0.02, 0.03, 0.07, 0.31], "600 K": [0.04, 0.05, 0.08, 0.3], "900 K": [0.07, 0.07, 0.09, 0.28]}, "conductivity_mass_in_electron_masses": {"300 K": [0.13, 0.13, 0.16, 0.38], "600 K": [0.2, 0.2, 0.21, 0.4], "900 K": [0.27, 0.27, 0.28, 0.43]}, "seebeck_mass_in_electron_masses": {"300 K": [0.76, 0.76, 0.69, 1.0], "600 K": [0.72, 0.72, 0.71, 0.95], "900 K": [0.79, 0.79, 0.79, 0.95]}, "highest_power_factor_over_relaxation_time_1e10_W_per_m_K2_s": {"300 K": 9.4, "600 K": 22, "900 K": 34}, "doping_at_that_power_factor_per_cm3": {"300 K": 1e+20, "600 K": 1e+21, "900 K": 1e+21}, "seebeck_coefficient_at_that_power_factor_microvolt_per_K": {"300 K": 66, "600 K": 56, "900 K": 70}, "overlap_of_these_bands_eV": 0.04}, "structure": {"cell": {"a": 3.442, "c": 11.713}, "sites": [["Ta", "4a", 0, 0, 0], ["As", "4a", 0, 0, 0.4174]], "relaxed_in": "r²SCAN", "starting_structure": "a calculated one from the Materials Project"}, "ground_state": {"method": "r²SCAN", "program": "our DFT code", "energy_above_hull_meV_per_atom": 0, "magnetic_order": "none"}, "notes_on_the_results": {"notes": ["The undoped crystal's own electrons and holes change the coefficient by 10 μV/K or more up to 10²⁰ per cm³ at 300 K, up to 10²⁰ at 600 K and up to 10²¹ at 900 K, and the second set's often at heavier doping and lower temperature too. Those values, of which some even have their sign reversed, hang on the overlap, and on giving electrons and holes the same relaxation time. r²SCAN can close a real gap. HSE06 gives these bands no gap.", "The bands have an overlap of 0.04 eV, against an overlap of 0.13 eV without spin–orbit coupling. A narrow gap or an overlap can change much with the method, and these results with it.", "Within 0.3 eV of their top, the valence bands have maxima at a point near k = (0.24, 0, 1) (4 valleys, with one spin) and at a point near k = (0.24, 0, 1) (4 valleys, with one spin, 0.19 eV lower). Here k is in the reciprocal axes of the conventional cell. Valleys with a barrier of under 15 meV between them count as one. Where the coupling parts the spins, a valley that is named for a point may lie beside it.", "If the real crystal has a gap, even HSE06 may leave it too narrow or closed, since the structure was relaxed without one, which can move the bonds that set it.", "The undoped values hang on the overlap, and the coefficient above all on the assumption that electrons and holes have the same relaxation time. At 600 and 900 K the two sets disagree even in its sign, so the bands alone don't settle it.", "The highest power factor is sought among the dopings of 10¹⁷ to 10²¹ per cm³ that give the coefficient the carriers' own sign, and leave the Fermi level within 0.5 eV of the overlap. At 900 K it is still rising at one of those limits. At 300, 600 and 900 K its coefficient is under 100 μV/K in size, so the carriers' own conduction of heat would leave a poor thermoelectric.", "The remaining notes are on the crystal's structure and ground state.", "Only estimates put some other structures of this formula higher, so one may still be lower. They rest partly on a stored DFT result in VASP's r²SCAN, shifted by a fit to the scale of our DFT code's r²SCAN, and partly on a structure that a learned potential relaxed, and DFT didn't.", "The ground state's bands, in r²SCAN, touch or overlap only slightly, and that functional can close a real gap."]}, "run_times": {"this_property": ["Our DFT code, r²SCAN+SOC single point with band energies, 4 runs (4 atoms, 800 k-points): from 16 s (bands at 164 k-points) to 31 s (bands at 260 k-points) on 16 vCPUs, summing to 97 s.", "BoltzTraP2, band interpolation and Boltzmann transport (4 atoms, 8 bands, 713 irreducible k-points): 46 s on 4 vCPUs (AMD EPYC).", "BoltzTraP2, band interpolation and search for valleys (4 atoms, 8 bands, 713 irreducible k-points): 39 s on 4 vCPUs (AMD EPYC).", "Together these used 32 vCPU-minutes."]}}